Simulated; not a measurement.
{"formula": "Zn2Ge2As3P", "space_group": "C2", "property": "lattice thermal conductivity", "of": {"temperature_K": 600}, "method": {"name": "the phonons' Boltzmann equation with three-phonon, four-phonon and isotope scattering, and wave-like tunnelling between branches, on forces from r²SCAN", "program": "The DFT code, phono3py 4.13 and FourPhonon 1.3, with our own scripts for the force constants", "known_error": "In our test of r²SCAN near 300 K on 44 crystals that are bonded in three dimensions, it lay typically 13% above single crystals' measured values and 50% above polycrystals', and one in ten was off by a factor of 2."}, "notes": ["As and P are ordered here on sites with like surroundings, over which a real sample may mix them at random. The conductivity is the ordered model's. Scattering by disorder is left out, so the disordered alloy's may be several times lower, above all where it mixes unlike masses.", "The conductivity is a mean over directions, for the perfect lattice as it is at 0 K, whether or not that survives to this temperature.", "The force constants were fitted to the forces in 178 randomly displaced supercells, with Born charges found by perturbation theory with r²SCAN.", "The strongest bonds set the cubic forces' share, which says little of a loosely held atom.", "The carriers' medians are weighted by the heat that each mode carries, and that of the free path needn't be the product of the other two. These medians follow whichever modes still carry the heat, so more scattering can raise them.", "Branches are counted from the lowest at each wavevector.", "The phonons' mesh has 1,210 wavevectors, and a listed mode's share of the heat is that of all its equivalent wavevectors together. The modes nearest Γ also stand for the longer waves that the mesh misses, so their shares, and those of the lowest frequencies, depend on the mesh.", "Tunnelling between branches is in the conductivity, and is left out of the shares of the heat and of the medians.", "The grains' walls are taken to scatter every phonon. The values by axis within one grain have the bulk crystal's tunnelling.", "An element's sites are numbered in the order in which the structure lists them.", "Wavevectors q are in the reciprocal axes of the conventional cell."], "values": {"conductivity_W_per_m_K": 8.7, "conductivity_by_axis_W_per_m_K": {"a": 8.5, "b": 8.9, "c": 8.6}, "principal_conductivities_W_per_m_K": [8.4, 8.8, 8.9], "isotopically_pure_conductivity_W_per_m_K": 8.8, "conductivity_in_100_nm_grains_W_per_m_K": 4.5, "conductivity_by_axis_within_one_100_nm_grain_W_per_m_K": {"a": 4.3, "b": 4.7, "c": 4.5}, "frequency_below_which_heat_is_carried_in_100_nm_grains_cm-1": {"50%": 64, "90%": 137}, "percent_of_heat_by_the_lowest_three_branches_in_100_nm_grains": 66, "lattice_thermal_diffusivity_mm2_per_s": 4.7, "isochoric_heat_capacity_MJ_per_m3_K": 1.86, "heat_carriers": {"median_free_path_nm": 99, "median_speed_km_per_s": 2.8, "median_lifetime_ps": 28, "percent_of_heat_capacity_that_carries_half_the_heat": 0.74}, "frequency_below_which_heat_is_carried_cm-1": {"50%": 48, "90%": 107}, "percent_of_heat_by_frequency_cm-1": {"0 to 20": 10, "20 to 40": 30, "40 to 60": 24, "60 to 80": 18, "80 to 100": 6, "100 to 120": 4, "120 to 140": 3, "140 to 160": 2, "over 160": 3}, "percent_of_heat_by_branch": {"1": 31, "2": 26, "3": 25, "4": 2, "5": 2, "6": 3, "7 to 24": 12}, "modes_that_carry_the_most_heat": [{"branch": 3, "at": "q = (0, 1/11, 0)", "equivalent_wavevectors": 2, "frequency_cm-1": 26, "speed_km_per_s": 4.8, "lifetime_ps": 160, "percent_of_heat": 2.9}, {"branch": 3, "at": "q = (1/5, 0, 0)", "equivalent_wavevectors": 2, "frequency_cm-1": 28, "speed_km_per_s": 4.7, "lifetime_ps": 130, "percent_of_heat": 2.3}, {"branch": 3, "at": "q = (1/5, 0, −1/11)", "equivalent_wavevectors": 2, "frequency_cm-1": 32, "speed_km_per_s": 5.0, "lifetime_ps": 97, "percent_of_heat": 2.1}, {"branch": 3, "at": "q = (0, 0, 1/11)", "equivalent_wavevectors": 2, "frequency_cm-1": 31, "speed_km_per_s": 5.0, "lifetime_ps": 93, "percent_of_heat": 2.0}, {"branch": 1, "at": "q = (0, 0, 1/11)", "equivalent_wavevectors": 2, "frequency_cm-1": 16, "speed_km_per_s": 3.0, "lifetime_ps": 230, "percent_of_heat": 1.8}, {"branch": 3, "at": "q = (1/5, 1/11, 0)", "equivalent_wavevectors": 4, "frequency_cm-1": 42, "speed_km_per_s": 5.0, "lifetime_ps": 50, "percent_of_heat": 1.8}, {"branch": 1, "at": "q = (1/5, 1/11, 0)", "equivalent_wavevectors": 4, "frequency_cm-1": 19, "speed_km_per_s": 2.4, "lifetime_ps": 210, "percent_of_heat": 1.7}, {"branch": 2, "at": "q = (1/5, 0, 0)", "equivalent_wavevectors": 2, "frequency_cm-1": 20, "speed_km_per_s": 3.2, "lifetime_ps": 180, "percent_of_heat": 1.5}], "heat_capacity_weighted_anharmonic_linewidth_percent_of_frequency": 1.9, "cubic_forces_at_classical_thermal_displacements_percent_of_harmonic": 24, "four_phonon_percent_of_heat_carrying_phonons_scattering": 15, "tunnelling_percent_of_conductivity": 2}, "structure": {"cell": {"a": 12.393, "b": 5.625, "c": 5.605, "beta": 116.63}, "sites": [["Zn", "4c", 0.1208, 0, 0.8612], ["Ge", "4c", 0.1236, 0.4862, 0.3786], ["As", "2a", 0, 0.7392, 0], ["As", "4c", 0.2499, 0.2404, 0.2488], ["P", "2b", 0, 0.2484, 0.5]], "relaxed_in": "r²SCAN", "starting_structure": "a calculated one from the Open Quantum Materials Database"}, "ground_state": {"method": "r²SCAN", "program": "dft", "energy_above_hull_meV_per_atom": 3, "magnetic_order": "none"}, "notes_on_the_results": {"notes": ["The direction of the lowest principal value lies 23° from a.", "The conductivity would be 18% higher without four-phonon scattering, and 1% lower in the relaxation-time approximation.", "Our own correction for the longest sound waves, which phono3py's mesh samples poorly, gives 13% of the conductivity.", "Tunnelling isn't calculated again for the mean values without four-phonon scattering, with one isotope of each element and in grains, but is held at 0.15 W/(m K).", "By the fitted force constants, the lowest optical mode at Γ is 80 cm⁻¹, with 46% of its kinetic energy on Zn, 35% on As (21% on As2 and 15% on As1) and 15% on Ge; and the lowest mode of the waves that double the cell, at q = (1/2, 1/2, 1/2), is 61 cm⁻¹, with 48% of its kinetic energy on As (46% on As2), 32% on Zn and 20% on Ge.", "A separate calculation of its harmonic spectrum, by frozen waves, found no imaginary mode at its own wavevectors.", "The remaining notes are on the crystal's structure and ground state.", "At its size, the gap in r²SCAN is typically 20 to 40% too narrow, by our tests, and can be under half the real one."]}, "run_times": {"this_property": ["Drawing of randomly displaced supercells: 2 s on 4 vCPUs (AMD EPYC).", "r²SCAN single point, 62 runs: from 9 s (40 atoms, 2×2×2 k-mesh) to 27 s (40 atoms, 3×3×3 k-mesh) on 16 vCPUs (AMD EPYC), summing to 13 min.", "r²SCAN single point, 120 runs: from 12 s (24 atoms, 12 k-points) to 39 s (32 atoms, 12 k-points) on 4 vCPUs (AMD EPYC), summing to 45 min.", "r²SCAN DFPT permittivity and Born charges with their ground state (8 atoms, 128 k-points, 432-point k-mesh for the density and further k-points of its own for the field's response): 2.4 min on 16 vCPUs (AMD EPYC).", "phono3py and FourPhonon, phonon Boltzmann transport with three-phonon scattering and randomly sampled four-phonon processes, after a fit of force constants to given forces (8 atoms, 1,210 three-phonon q-points): 5.7 min on 16 vCPUs (AMD EPYC).", "Together these used 8.7 vCPU-hours."]}}